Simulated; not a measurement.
{"formula": "Tl4CaMn3F12", "space_group": "Im-3m", "property": "electric field gradients and quadrupole couplings", "method": {"name": "r²SCAN+U (U = 1.7 eV on Mn)", "program": "dft", "known_error": "In our tests on 74 crystals, none a known magnet or with a U, 83 quadrupole couplings lay typically 10% from the measured ones, but small ones can be far off, and in four salts with nearly degenerate d orbitals Fe's Mössbauer splittings were mostly 1.6 to 3 times too large."}, "notes": ["The gradients are for atoms at rest. Vzz is the tensor's principal value of largest size. A coupling is the size of eQVzz/h, for the isotope's tabulated quadrupole moment Q (Stone, IAEA, INDC(NDS)-0833, 2021). A site's number counts its element's sites in the structure's order.", "Spin–orbit coupling is left out, which can move the gradients at and beside Tl. In our tests it moved some heavy elements' by next to nothing, and Bi's in Bi₂Se₃ by over half.", "We haven't compared a gradient at Tl with measurement, so the known error doesn't cover it.", "The gradients are those of the magnetic state, whose order, uneven filling of the orbitals or slight distortion can give a site a gradient or an asymmetry that the structure's symmetry forbids. Where it makes a site's atoms differ, the largest is given. An NQR line leaves out the hyperfine field of that order, which would split it.", "The remaining notes are on the crystal's structure and ground state.", "In our tests on five chlorides and bromides, the gap in r²SCAN with a U was up to 1.5 eV too narrow. We have tested no fluoride, whose gap may be several eV too narrow.", "With spin–orbit coupling a gap in r²SCAN+U is usually too narrow, so it needn't be nearer the real one than the gap without.", "r²SCAN+U can choose the wrong magnetic order, or give one to a crystal that really has none."], "caution": "The crystal's structure or ground state is in some doubt; see the notes after the results.", "values": {"sites": {"Tl": {"Vzz_1e21_V_per_m2": 1.57, "asymmetry": 0.0}, "Ca": {"Vzz_1e21_V_per_m2": 0.0}, "Mn": {"Vzz_1e21_V_per_m2": -2.01, "asymmetry": 0.0, "Vzz_axis": "along ⟨100⟩ (towards a neighbouring F)", "isotope": "55Mn", "quadrupole_coupling_size_MHz": 16.0, "highest_NQR_line_MHz": 4.8}, "F1": {"Vzz_1e21_V_per_m2": 5.41, "asymmetry": 0.0}, "F2": {"Vzz_1e21_V_per_m2": 2.88, "asymmetry": 0.0}}}, "structure": {"cell": {"a": 8.585}, "sites": [["Tl", "8c", 0.25, 0.25, 0.25], ["Ca", "2a", 0, 0, 0], ["Mn", "6b", 0, 0.5, 0.5], ["F", "12d", 0.25, 0, 0.5], ["F", "12e", 0.2579, 0, 0]], "relaxed_in": "r²SCAN+U (U = 1.7 eV on Mn)", "starting_structure": "a calculated one from the Alexandria database"}, "ground_state": {"method": "r²SCAN+U", "program": "dft", "energy_above_hull_meV_per_atom": 12, "magnetic_order": "antiferromagnetic"}, "notes_on_the_results": {"notes": ["Among the atoms of Mn, Vzz lies along 3 different directions.", "By Löwdin's projections, Mn's d orbitals hold 5.19 electrons, and dxy + dx²−y² − (dxz + dyz)/2 − dz² is −0.01, with z along the axis of Vzz. These counts move charge from anions to cations, so they compare only between sites with like neighbours, and to about 0.03 electron. A positive imbalance makes Vzz more positive, but uneven p orbitals, which aren't counted, often outweigh it.", "The remaining notes are on the crystal's structure and ground state.", "The ground state's band edges weren't searched for again with spin–orbit coupling, so its gap with that may be too wide."]}, "run_times": {"this_property": ["r²SCAN+U single point with electric field gradients (40 atoms, 54 k-points, spin-polarised): 27 s on 16 vCPUs (Intel Xeon).", "r²SCAN+U single point (40 atoms, 54 k-points, spin-polarised): 21 s on 16 vCPUs (Intel Xeon).", "Together these used 13 vCPU-minutes."]}}